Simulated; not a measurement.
{"formula": "K2MnP2S6", "space_group": "P2_1/c", "property": "magnetic ordering temperature, exchange couplings and magnons", "method": {"name": "r²SCAN+rVV10 fit to collinear orders' energies, with a classical Monte Carlo", "program": "The DFT code and UppASD 6.0.2", "known_error": "On insulators in our tests, it came within a quarter of the measured ordering temperature for 8 of 17, and was mostly too high."}, "notes": ["The couplings are from the energies of collinear orders, with the relaxed crystal held. 13 runs were made, in cells of up to 44 atoms. The k-meshes have 9 to 18 points.", "The magnons are from linear spin-wave theory without anisotropy.", "The Curie–Weiss temperature is much rougher than an ordering temperature, and can have the wrong sign where couplings compete.", "A coupling's neighbours are the number of such pairs that an atom of its first site has, on average.", "With the same couplings, quantum spins S would have mean-field and Curie–Weiss temperatures (S + 1)/S times as large as these classical ones.", "For Cr, Mn, Fe and Ni, r²SCAN's couplings are about 1.2 to 2.2 times too strong (judging by Alaei et al., arXiv:2504.15764). Classical spins order too low, which partly hides that in the temperature.", "The remaining notes are on the crystal's structure and ground state.", "Without a U, the gap in r²SCAN+rVV10 of a compound with moments on an open d shell can be several times too narrow.", "r²SCAN+rVV10 can choose the wrong magnetic order, or give one to a crystal that really has none."], "caution": "Some of these results are doubtful; see the notes after them.", "structure": {"cell": {"a": 6.158, "b": 12.076, "c": 8.488, "beta": 122.85}, "sites": [["K", "4e", 0.309, 0.1869, 0.5302], ["Mn", "2a", 0, 0, 0], ["P", "4e", 0.3476, 0.5364, 0.3634], ["S", "4e", 0.0645, 0.0791, 0.7427], ["S", "4e", 0.2145, 0.6701, 0.4305], ["S", "4e", 0.459, 0.0656, 0.263]], "relaxed_in": "r²SCAN+rVV10", "starting_structure": "a calculated one from the Materials Project"}, "values": {"neel_temperature_K": 9.1, "mean_field_temperature_K": 29, "curie_weiss_temperature_K": -31, "model_keeps_the_order": true, "magnon_bandwidth_meV": 3.0, "fastest_magnon_speed_km_per_s": 2.7, "slowest_magnon_speed_km_per_s": 0.33, "mean_spins_with_what_they_induce_μB": {"Mn": 5.0}, "chief_couplings": [{"pair": "Mn–Mn", "distance_Å": 6.16, "neighbours": 2, "spins": "opposed", "J_meV": -3.45}, {"pair": "Mn–Mn", "distance_Å": 7.3, "neighbours": 2, "spins": "opposed", "J_meV": -0.28}, {"pair": "Mn–Mn", "distance_Å": 7.38, "neighbours": 4, "spins": "opposed", "J_meV": -0.06}, {"pair": "Mn–Mn", "distance_Å": 8.0, "neighbours": 4, "spins": "parallel", "J_meV": -0.04}, {"pair": "Mn–Mn", "distance_Å": 8.49, "neighbours": 2, "spins": "parallel", "J_meV": -0.08}]}, "ground_state": {"method": "r²SCAN+rVV10", "program": "dft", "energy_above_hull_meV_per_atom": 0, "magnetic_order": "antiferromagnetic"}, "notes_on_the_results": {"notes": ["They are fitted to E = −Σ J e·e over pairs of unit vectors, so a positive J favours parallel spins. There are 5 couplings, out to 8.5 Å, which take in those of longer bonds. The fit misses the energies by 0.00 meV per spin, where those energies span 7.7 meV per spin.", "All of one atom's couplings add up to: Mn +7.40 meV. In such a sum each counts as positive where it favours this order. In the model, parallel spins lie 7.7 meV per spin above this order, with the structure held.", "In the model this order is stable against every small turn, so no spiral, canting or other order lies lower.", "In one direction its order has next to no stiffness, since its layers or chains are hardly coupled or since couplings cancel, and a lone layer or chain of such spins never quite orders. So the Monte Carlo's figure is only an estimate: the temperature at which the order spreads across the finite sample that was simulated, or across one of its layers. Whether and where the real crystal orders would depend on its anisotropy and on quantum fluctuations, which are left out."]}, "run_times": {"this_property": ["r²SCAN+rVV10 single point, 13 runs (spin-polarised): from 11 s (22 atoms, 18 k-points) to 28 s (44 atoms, 12 k-points) on 16 vCPUs (AMD EPYC), summing to 4.0 min.", "UppASD, classical Heisenberg Monte Carlo temperature scan with the model's ground state and spin waves (4 spins and 28 couplings per cell, supercells of some thousands of spins): 37 s on 16 vCPUs (AMD EPYC).", "Together these used 74 vCPU-minutes."]}}